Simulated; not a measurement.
{"formula": "CaGa", "space_group": "Pnma", "property": "orbital make-up of the electronic states", "method": {"name": "r²SCAN, with Löwdin's projections of the states", "program": "our DFT code", "known_error": "In our tests on 61 crystals, our DFT code and VASP agreed within 0.05 eV on a centre and 1 point on a share nine times in ten, but another choice of orbitals often changes a share by 10 to 60% of itself, and typically moves a centre by 0.1 eV, or by 0.3 for an early metal's d and 0.7 for a metal's p."}, "notes": ["Our DFT code projects the states on free atoms' orbitals, made orthogonal by Löwdin's method, and our own script averages over energy, so counts and shares are approximate.", "A shell's centre is the mean energy of the middle 80% of its filled states, over all its element's atoms, and its marks are the means around their 10% and 90% points. Its count includes its share of the bonds, so a formally empty shell has one too.", "Energies are from the Fermi level, and states are counted down to −17 eV. A shell may have gaps between its marks, so its centre is a mean and needn't be a level. Weight in a distant band can pull a mark far out, and the centre too.", "Densities of states are of both spins, and are converged to about 5%, except beside narrow peaks and in dips. Those at the Fermi level are averaged over about 0.1 eV, so beside a steep edge they take in its tail.", "The rest of the states lies in shells that aren't named, such as most elements' outer s, or in no orbital, as between the atoms. Most metals' empty p shells aren't projected on, so their neighbours' counts and shares take in part of that weight.", "The empty d shell of Ca is projected on for the shares, and not for the counts.", "The d shell of Ca is wide enough to take in part of the neighbours' states, so its weight at the Fermi level can be too high."], "structure": {"cell": {"a": 16.302, "b": 4.29, "c": 6.017}, "sites": [["Ca", "4c", 0.035, 0.25, 0.2517], ["Ca", "4c", 0.2868, 0.25, 0.5086], ["Ga", "4c", 0.1124, 0.25, 0.7415], ["Ga", "4c", 0.3596, 0.25, 1.0161]], "relaxed_in": "r²SCAN", "starting_structure": "a calculated one from the Open Quantum Materials Database"}, "values": {"filled_shells": {"Ga 4s": {"electrons_per_atom": 1.4, "centre_eV": -6.0, "lower_mark_eV": -8.0, "upper_mark_eV": -2.7}, "Ga 4p": {"electrons_per_atom": 2.9, "centre_eV": -1.66, "lower_mark_eV": -5.3, "upper_mark_eV": -0.3}}, "states_at_the_fermi_level_per_eV_per_atom": 0.59, "mean_states_per_eV_per_atom_in_ranges_from_the_fermi_level": {"−1.5 to 0 eV": 0.64, "−0.3 to 0 eV": 0.7, "0 to 0.3 eV": 0.54, "0 to 1.5 eV": 0.52}, "shares_at_the_fermi_level_percent": {"Ga 4p": 55, "Ca 3d": 36, "Ga 4s": 2, "the rest": 6}, "states_at_the_fermi_level_per_eV_per_atom_of_its_element": {"Ca 3d": 0.43, "Ga 4s": 0.027, "Ga 4p": 0.65}}, "ground_state": {"method": "r²SCAN", "program": "our DFT code", "energy_above_hull_meV_per_atom": 1, "magnetic_order": "none"}, "notes_on_the_results": {"notes": ["Within 1.5 eV of the Fermi level the density of states, per eV and atom and averaged over about 0.1 eV, is highest (0.76) at −0.50 eV. It stays above half of that from −1.98 to +0.53 eV, which reaches beyond those 1.5 eV. Within 1.5 eV of the Fermi level it is lowest (0.28) at +0.65 eV."]}, "run_times": {"this_property": ["Our DFT code, r²SCAN single point with density of states, 2 runs (16 atoms, 144 k-points, 660-point k-mesh for the density of states): 38 to 40 s each on 16 vCPUs (AMD EPYC).", "Of these, the runs added for the analysis of the shells (methods run: r²SCAN) used 11 vCPU-minutes.", "Of these, the runs added for the analysis of the Fermi level (methods run: r²SCAN) used 10 vCPU-minutes.", "A calculation may also rest on runs that weren't added for it."]}}